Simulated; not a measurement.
{"formula": "AuRhSnS3", "space_group": "Cmcm", "property": "electric field gradients and quadrupole couplings", "method": {"name": "r²SCAN", "program": "dft", "known_error": "These runs use's own PAW data, which differ from the ground state's."}, "notes": ["The gradients are for atoms at rest. Vzz is the tensor's principal value of largest size. A coupling is the size of eQVzz/h, for the isotope's tabulated quadrupole moment Q (Stone, IAEA, INDC(NDS)-0833, 2021). A site's number counts its element's sites in the structure's order.", "Spin–orbit coupling is left out, which can move the gradients at and beside Au and Sn. In our tests it moved some heavy elements' by next to nothing, and Bi's in Bi₂Se₃ by over half."], "caution": "Some of these results are doubtful; see the notes after them.", "values": {"sites": {"Au": {"Vzz_1e21_V_per_m2": -30.2, "asymmetry": 0.96, "Vzz_axis": "along c", "isotope": "197Au", "quadrupole_coupling_size_MHz": 399, "highest_NQR_line_MHz": 229}, "Rh": {"Vzz_1e21_V_per_m2": 4.18, "asymmetry": 0.51}, "Sn": {"Vzz_1e21_V_per_m2": -15.9, "asymmetry": 0.33}, "S1": {"Vzz_1e21_V_per_m2": -5.77, "asymmetry": 0.68, "isotope": "33S", "quadrupole_coupling_size_MHz": 9.68, "highest_NQR_line_MHz": 5.2}, "S2": {"Vzz_1e21_V_per_m2": 2.88, "asymmetry": 0.88, "isotope": "33S", "quadrupole_coupling_size_MHz": 4.84, "highest_NQR_line_MHz": 2.72}}}, "structure": {"cell": {"a": 3.596, "b": 14.917, "c": 9.133}, "sites": [["Au", "4c", 0, 0.3077, 0.25], ["Rh", "4a", 0, 0, 0], ["Sn", "4c", 0, 0.6686, 0.25], ["S", "4c", 0, 0.0435, 0.25], ["S", "8f", 0, 0.3953, 0.0249]], "relaxed_in": "r²SCAN", "starting_structure": "a calculated one from the Open Quantum Materials Database"}, "ground_state": {"method": "r²SCAN", "program": "dft", "energy_above_hull_meV_per_atom": 88, "magnetic_order": "none"}, "notes_on_the_results": {"notes": ["By Löwdin's projections in the DFT code, Au's d orbitals hold 9.67 electrons, and dxy + dx²−y² − (dxz + dyz)/2 − dz² is −0.01, with z along the axis of Vzz. These counts move charge from anions to cations, so they compare only between sites with like neighbours, and to about 0.03 electron. A positive imbalance makes Vzz more positive, but uneven p orbitals, which aren't counted, often outweigh it.", "The gradient at Au is less sure than the known error says. Those of linear gold(I) were 11 to 38% too small, and those of square-planar gold(III) up to 1.9 mm/s off, most of all where the measured one is near zero.", "At Rh, Sn, S1 and S2, a coarser mesh of k-points may change the gradient by up to a quarter, or by 0.04 × 10²¹ V/m² where it is small.", "Where the asymmetry is near 1, Vzz's sign and axis say little."]}, "run_times": {"this_property": ["r²SCAN single point with electric field gradients (12 atoms, 900 k-points): 6.4 min on 4 vCPUs (Intel Xeon).", "r²SCAN single point with electric field gradients on a coarser k-mesh as a check (12 atoms, 432 k-points): 37 s on 4 vCPUs (Intel Xeon).", "r²SCAN single point (12 atoms, 432 k-points): 9 s on 16 vCPUs (AMD EPYC).", "Together these used 30 vCPU-minutes."]}}